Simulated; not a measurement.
{"formula": "C10H8Cl2O4", "space_group": "P-1", "property": "spin–orbit splittings at the band edges", "method": {"name": "r²SCAN with spin–orbit coupling", "program": "dft", "known_error": "In our tests on 11 semiconductors with no atom heavier than tellurium, r²SCAN's split-off energies were typically 5% under the measured ones (in Carrier and Wei, arXiv:cond-mat/0403409), while its gaps are usually too narrow, and its spin splittings have had only one test against measurement (Sakano et al., arXiv:1205.3005)."}, "notes": ["The bands, and so the gap, were made self-consistent with spin–orbit coupling, with no atom moved.", "The crystal has an inversion, which with time reversal keeps every level twofold, so no band's spins are split.", "Coordinates of k are in the reciprocal axes of the conventional cell.", "The remaining notes are on the crystal's structure and ground state.", "In a crystal of molecules, the gap in r²SCAN+rVV10 was typically 35 to 45% narrower than by G₀W₀ in our tests."], "values": {"r²SCAN_gap_without_the_coupling_eV": 3.52, "r²SCAN_gap_with_the_coupling_eV": 3.52, "valence_top_at": "near k = (0.21, 0.21, 0.33)", "conduction_bottom_at": "zone-boundary point k = (0.5, 0, −0.5)", "valence_spin_splitting_meV": 0, "valence_spin_splitting_coefficient_α_eV_Å": 0, "conduction_spin_splitting_meV": 0, "conduction_spin_splitting_coefficient_α_eV_Å": 0}, "structure": {"cell": {"a": 6.907, "b": 7.594, "c": 10.458, "alpha": 97.47, "beta": 110.09, "gamma": 88.15}, "sites": [["C", "2i", 0.1765, 0.2165, 0.2426], ["C", "2i", 0.1788, 0.6917, 0.1278], ["C", "2i", 0.2086, 0.2945, 0.3876], ["C", "2i", 0.2072, 0.1758, 0.4777], ["C", "2i", 0.2414, 0.6166, 0.3487], ["C", "2i", 0.2398, 0.4763, 0.435], ["C", "2i", 0.2395, 0.2357, 0.6147], ["C", "2i", 0.2715, 0.5355, 0.5726], ["C", "2i", 0.2733, 0.4165, 0.6626], ["C", "2i", 0.3349, 0.151, 0.0767], ["H", "2i", 0.0794, 0.7998, 0.145], ["H", "2i", 0.1176, 0.626, 0.0232], ["H", "2i", 0.1879, 0.0349, 0.4429], ["H", "2i", 0.2465, 0.0273, 0.0388], ["H", "2i", 0.2592, 0.2533, 0.0133], ["H", "2i", 0.2969, 0.6759, 0.6087], ["H", "2i", 0.3338, 0.7437, 0.1498], ["H", "2i", 0.4922, 0.1351, 0.0777], ["O", "2i", 0.0121, 0.1601, 0.1618], ["O", "2i", 0.1851, 0.5574, 0.2148], ["O", "2i", 0.287, 0.7706, 0.3949], ["O", "2i", 0.3527, 0.2098, 0.217], ["Cl", "2i", 0.237, 0.084, 0.7226], ["Cl", "2i", 0.3187, 0.4941, 0.8328]], "relaxed_in": "r²SCAN+rVV10", "starting_structure": "a measured one from the Crystallography Open Database"}, "ground_state": {"method": "r²SCAN+rVV10", "program": "dft", "energy_above_hull_meV_per_atom": 263, "magnetic_order": "none"}, "notes_on_the_results": {"notes": ["Without the coupling, neither edge is a threefold level that lies clear of the other bands, so no split-off energy is given.", "The remaining notes are on the crystal's structure and ground state.", "Its volume ends 9% smaller than in the measured structure from which it began. The calculation leaves out thermal and zero-point expansion."]}, "run_times": {"this_property": ["r²SCAN single point, 2 runs (48 atoms): 12 s (24 k-points) and 37 s (90 k-points) on 16 vCPUs (Intel Xeon).", "r²SCAN single point with band energies, 3 runs (48 atoms, 24 k-points): from 9 s (bands at 15 k-points) to 27 s (bands at 107 k-points) on 16 vCPUs (Intel Xeon), summing to 61 s.", "r²SCAN+SOC single point with band energies (48 atoms, 24 k-points, with a search for the band edges over many further k-points): 41 s on 16 vCPUs (Intel Xeon).", "Together these used 40 vCPU-minutes."]}}